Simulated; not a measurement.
{"formula": "CoTiO3", "space_group": "R-3", "property": "the optical frequencies, with the atoms that move in each", "method": {"name": "lattice dynamics at Γ, starting from the crystal as relaxed in LDA", "program": "our DFT code", "run_in": "LDA", "as_run": ["Our DFT code calculated the vibrations at Γ by perturbation theory in LDA, for the relaxed crystal."], "in_general": "The harmonic frequencies at the zone centre of the primitive cell are calculated in the ground state's own method and magnetic order, for a metal or an insulator. They leave out the longitudinal shift, anharmonicity and the rest of the zone, so they can't show that a crystal is stable. Against 15 or more crystals' measurements, r²SCAN's and HSE06's highest frequency was typically 2 or 3% off, more if soft. Our DFT code gives the force constants, or VASP the forces on displaced atoms, from which our own scripts take them. The scripts impose the crystal's symmetry and the acoustic sum rule, and find the modes."}, "notes": ["Our DFT code calculated the vibrations at Γ by perturbation theory in LDA, for the relaxed crystal."], "structure": {"cell": {"a": 4.882, "c": 13.116}, "sites": [["Co", "6c", 0, 0, 0.1581], ["Ti", "6c", 0, 0, 0.3537], ["O", "18f", 0.0244, 0.3514, 0.9144]], "relaxed_in": "LDA", "starting_structure": "a measured one from the Crystallography Open Database"}, "values": {"lowest_optical_vibration_at_Γ_in_cm⁻¹": 221, "highest_vibration_at_Γ_without_the_longitudinal_shift_in_cm⁻¹": 617}, "notes_on_the_results": {"notes": ["Optical vibrations at Γ in cm⁻¹, each with the element that has the largest share of its kinetic energy: 221 (97% Ti), 269 (90% Co), 269 (×2, 59% Ti), 282 (×2, 39% Co), 313 (×2, 58% O), 347 (45% O), 361 (×2, 50% Co), 375 (50% Co), 383 (×2, 89% O), 433 (99% O), 454 (×2, 95% O), 489 (×2, 83% O), 518 (81% O), 523 (×2, 85% O), 531 (89% O), 566 (99% O), 596 (×2, 92% O), 617 (99% O).", "Each element's frequency in cm⁻¹, if one of its atoms moved in every primitive cell, all in step, with the other atoms held, as a root mean square over sites and directions: Co 314, Ti 304 and O 464. The root mean square of all the frequencies at Γ, with the three acoustic ones as zero, is 409 cm⁻¹."]}, "run_times": {"this_calculation": ["Our DFT code, LDA DFPT Γ-point phonons with their ground state (10 atoms, 10×10×10 k-mesh): 6.8 min on 16 vCPUs (Intel Xeon)."]}}